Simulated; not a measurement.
{"formula": "CdZn7Se8", "space_group": "F-43m", "property": "barrier to an atom's migration", "of": {"atom": "Se", "mechanism": "interstitial", "path": "the easiest"}, "method": {"name": "r²SCAN in a supercell, on paths from nudged elastic bands in the learned potential PET-MAD", "program": "The DFT code, with UPET 0.3.1 and ASE 3.30 for the paths", "known_error": "For insulators' own interstitials we have compared only four barriers with measurements, and plain r²SCAN was 0.2 to 0.4 eV too low for F in three fluorites, and 0.06 for Ag in AgBr."}, "notes": ["The barrier is the least energy, above the lowest form of one isolated interstitial, at which the hops that were found join into an endless path. The energy to make the interstitial, its binding to other defects, and zero-point motion are left out.", "The supercell has 64 atoms and repeats every 11.5 Å, with the crystal's lattice held. The supercell is neutral, but its interstitial may pass charge to the crystal's bands, and a real one may be charged.", "The potential's own values, the hops' lengths and the size corrections come from structures that the learned potential PET-MAD relaxed and DFT didn't. The potential was trained on r²SCAN.", "Each energy has its own size correction, for the strain between the defect and its periodic copies, which the potential finds in a cell of 256 atoms.", "The limiting hop is that of DFT's path, and needn't be the one that sets the potential's own barrier.", "For such a defect a potential can be much farther from DFT than for a simple ion in a salt.", "An element's sites are numbered in the order in which the structure lists them.", "Fixed settings of the search for hops, unless a run says otherwise: BFGS relaxes the defect's forms to 0.015 eV/Å or for 150 steps, whichever comes first. A band starts with 5 to 9 images between its ends, and has springs of 1 eV/Å² and the improved tangent. FIRE moves it to 0.3 eV/Å or for 25 steps, and then, with its top image climbing and looser limits for the others, to 0.04 eV/Å or for 80 steps. A band that passes a resting place is split there. A top image that hasn't settled is then moved on its own, by BFGS. A hop is given up if its ends relax to other places, if over 0.12 eV/Å is left on its top image, or if an atom jumps over 2.2 Å between images. In a larger cell BFGS relaxes each form and saddle to 0.01 eV/Å or for 110 steps, with a saddle kept from moving along its band. Any band still running 120 minutes into the search is stopped, and so is any relaxation at 180 minutes.", "Fixed settings of DFT's correction of a hop: it takes up to 10 quasi-Newton steps, which start from the potential's force constants and move no atom over 0.2 Å. They end once the next is predicted to change the energy by under 0.02 eV, or 0.06 after the last that is allowed, and that change is added. A saddle whose first forces reach 0.15 eV/Å (rms) is also tested by a step off it, if any step is left.", "The remaining notes are on the crystal's structure and ground state.", "The gap in r²SCAN is typically 20 to 30% too narrow, by our tests."], "caution": "Some of these results are doubtful; see the notes after them.", "values": {"barrier_eV": 0.04, "path_crosses_the_crystal": "along ⟨110⟩, or along a like direction in a separate row", "hops_calculated_in_DFT": [{"between": "form B and form B", "atoms_move_by_Å": [1.9, 1.22, 1.22], "saddle_above_the_lowest_form_eV": 0.02}, {"between": "form B and form B", "atoms_move_by_Å": [1.94, 1.25, 1.25], "saddle_above_the_lowest_form_eV": 0.04}, {"between": "form A and form B", "atoms_move_by_Å": [1.72, 0.78], "saddle_above_the_lowest_form_eV": 0.17}, {"between": "form A and form A", "atoms_move_by_Å": [2.69, 1.22, 1.22], "saddle_above_the_lowest_form_eV": 0.33}, {"between": "form A and form A", "atoms_move_by_Å": [2.68, 1.22, 1.22], "saddle_above_the_lowest_form_eV": 0.33}], "energy_above_the_lowest_form_eV": {"form A": 0.0, "form B": 0.02}, "neighbours_of_the_atom_that_moves_farthest": {"at_the_limiting_saddle": "1 Zn at 2.29 Å and 2 Se at 2.57 Å", "nearest_other_atom_there": "Zn at 3.24 Å", "nearest_Zn_there_had_they_not_moved": "1.59 Å"}, "size_correction_in_the_barrier_eV": 0.01, "by_the_learned_potential_alone": {"barrier_eV": 0.2, "energies_along_the_limiting_hop_without_size_correction_eV": [0.03, 0.08, 0.16, 0.2, 0.16, 0.1, 0.03], "limiting_hop_bows_by_Å": 0.2}}, "structure": {"cell": {"a": 11.452}, "sites": [["Cd", "4a", 0, 0, 0], ["Zn", "4b", 0.5, 0.5, 0.5], ["Zn", "24g", 0.0007, 0.25, 0.25], ["Se", "16e", 0.3749, 0.3749, 0.3749], ["Se", "16e", 0.8692, 0.8692, 0.8692]], "relaxed_in": "r²SCAN", "starting_structure": "an ordered model of a disordered alloy, made by putting other elements into a structure from the Materials Project or the Crystallography Open Database and relaxing it with the learned potential PET-OMat"}, "ground_state": {"method": "r²SCAN", "program": "dft", "energy_above_hull_meV_per_atom": 12, "magnetic_order": "none"}, "notes_on_the_results": {"notes": ["As the potential relaxes it, without DFT, the interstitial can rest in several forms. Form A is a pair of Se atoms 2.35 Å apart, in place of one on a site of Se1. Form B, which is 0.03 eV higher, is a pair of Se atoms 2.34 Å apart, in place of one on a site of Se1. Form C, which is 0.16 eV higher, is a pair of Se atoms 2.40 Å apart, in place of one on a site of Se2. Form D, which is 0.55 eV higher, is a pair of Se atoms 2.38 Å apart, in place of one on a site of Se2.", "For the lowest interstitial, the other form and 1 of the other saddles, DFT's energy is that of a structure which the potential relaxed and DFT didn't, since DFT's forces on it were already small.", "The interstitial and the saddle were both started with a spin, and ended with none.", "On the potential's interstitial and saddle, r²SCAN found forces of 0.05 eV/Å (rms). Relaxing the saddle in r²SCAN moved atoms by up to 0.08 Å. That took 1 step for the saddle.", "Joining hops into one network in all three directions takes 0.15 eV, by a calculation that rests partly on structures which only the potential relaxed.", "In the supercell the potential has 0.19 eV for the saddle that limits its own easiest path, and on the same structures, with no atom moved, a second potential, PET-OMat, has 0.08 eV.", "The search follows a limited number of forms and hops, and can miss a lower path. Of 40 candidate hops, 9 were followed to a saddle, and 1 of those proved to be several hops in a row."]}, "run_times": {"this_property": ["The learned potential PET-MAD, relaxations and nudged elastic bands for an interstitial's hops (65 atoms, at least 9 paths, minima and saddles relaxed again with 257 atoms): 5.2 min on 16 vCPUs (AMD EPYC).", "The learned potential PET-MAD, finite-difference Hessian to precondition DFT's steps, 7 runs (65 atoms): 36 to 91 s each on 4 vCPUs, summing to 6.1 min.", "r²SCAN single point, 11 runs (65 atoms, 1 k-point, spin-polarised): 19 to 30 s each on 16 vCPUs (AMD EPYC), summing to 4.3 min.", "Together these used 3.0 vCPU-hours."]}}